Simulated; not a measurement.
{"material": "anatase TiO₂ with 4 Mg for Ti and 8 Ta for Ti in 12 formula units, in the lowest arrangement found, stress-free", "wanted": "its permittivity, soft modes and gap, as a capacitor's dielectric", "series": ["anatase TiO₂ with 4 Mg for Ti and 8 M for Ti in 12 formula units, in the lowest arrangement found, stress-free: M changes", "anatase TiO₂ with 4 Mg for Ti in 12 formula units, made neutral, in the lowest arrangement found, stress-free: what makes it neutral changes", "anatase TiO₂ with n times 1 Mg for Ti and 2 Ta for Ti, in the lowest arrangement found, stress-free: the share changes", "anatase TiO₂ with 4 M for Ti and 8 Ta for Ti in 12 formula units, in the lowest arrangement found, stress-free: M changes"], "method": "Plane-wave PAW DFT in VASP 6.6.1 (a patched build, r10), at 0 K and without spin, in a neutral periodic cell, Mg₄Ta₈O₂₄. It has a cutoff of 600 eV, mostly the GW potentials, a correction for Pulay stress, and 16 k-points, moved a quarter of a step off Γ. The learned potential PET-MAD relaxed all 32 distinct arrangements of the added and missing atoms. It then searched for distortions from 206 shaken starts, and PBEsol relaxed its lowest 6 minima and went on from the lowest. The arrangements had two searches, of which the second and longer favoured symmetric ones, and replaced the first only if PBEsol put it 3 meV per formula unit lower. As the cell repeats, its added Ta and Mg atoms form an endless network of sites under 4 Å apart. Each functional relaxed the atoms and the lattice itself, and went on downhill wherever a vibration at Γ was unstable, alone or with a strain, whose stiffness was taken from the learned potential. So only distortions with this cell's period were tried. Force constants are by central differences: along all 105 directions in PBEsol, and along the soft and polar ones (19 in r²SCAN+rVV10 and 19 in the LDA) in the others, with PBEsol's between the rest. Optical permittivities and Born charges are by perturbation theory, which VASP doesn't have for meta-GGAs. So each permittivity that is labelled r²SCAN+rVV10 has that functional's structure and forces, but PBEsol's optical part and Born charges on that structure. For fields of 1 MV/cm, the atoms are relaxed at fixed strain under the field's forces on their zero-field Born charges, with the symmetry that the field leaves. Gaps are on a finer mesh through Γ. A hybrid's is for the r²SCAN+rVV10 structure, as PBEsol's gap there plus the hybrid's change from it on a coarse mesh. The dielectric-dependent hybrid is PBE0 with its share of exact exchange set to 1 over PBEsol's mean optical permittivity there.", "definitions": "Permittivities are relative and at fixed strain, for one domain with classical ions at 0 K, and have no part from moving walls, hopping defects or carriers. a, b and c are the conventional axes of the ideal anatase structure, as this cell deforms them. Where it shears them, values along a, b and c are along the three perpendicular directions that lie nearest to them. A mean is a third of the trace. A numerical range is for every force constant being 0.1 eV/Å² stiffer or softer, and a permittivity is given as over a value where a direction that carries a dipole is too flat to resolve. The permittivity between two fields is the change in electric displacement over the change in field, each applied to the relaxed cell. An axis's soft mode is the lowest transverse vibration that gives at least a tenth of the ions' permittivity along it, or else the one that gives most. Where several give about a tenth, a slight change in the forces can change which that is. A negative frequency is an imaginary one. A polar distortion is one that allows a polarisation which the ions on their ideal sites wouldn't, and may be only a dopant's off-centring. Shifts are from the nearest ideal sites, less the anions' mean shift. Their polarisation has no part from the electrons, and includes that of the atoms that move around a dopant or vacancy, which isn't ferroelectricity. Space groups hold within 0.012 Å, and coordinations are Hoppe's effective ones. A cell's framework is the bonds of the cations on Ti's sites, up to 1.3 times each one's mean length. The cell counts as its phase while it keeps most of the ideal framework's bonds, gains few others, and keeps roughly its shape, so it may be tilted, distorted, or rebuilt around a dopant.", "known_errors": ["Against measurements, where the first method is judged by marks that were set beforehand. In these checks alone, a cell with any polar distortion counts as having a 1/ε of 0, since none of the measured crystals is ferroelectric.", "1/ε of rutile, anatase, SnO₂ and GeO₂ at room temperature, in r²SCAN+rVV10, PBEsol and the LDA: 7 values are off by a mean 27%, 31% and 21%, or with signs −23%, −31% and −19% (mark 20%). That misses.", "1/ε of rutile, titanates and BaZrO₃ under 50 K, in r²SCAN+rVV10, PBEsol and the LDA: 6 values are off by a mean 32%, 49% and 31%, or with signs −27%, −49% and −2.7% (mark 20%). That misses.", "1/ε between undoped oxides or their axes, in r²SCAN+rVV10, PBEsol and the LDA: 20 changes are off by 23%, 24% and 26% of their mean size (mark 50%); the sign is right in 20, 20 and 20 of 20 (mark 80%). That passes. Scored again afterwards, with each polar cell's own permittivity: 20 changes are off by 24%, 26% and 26% of their mean size; the sign is right in 20, 19 and 20 of 20.", "1/ε with doping or alloying, in rutile, perovskites and MgO, where Al in rutile has only a sign, in r²SCAN+rVV10, PBEsol and the LDA: 7 changes are off by 132%, 122% and 136% of their mean size (mark 50%); the sign is right in 8, 5 and 7 of 10 (mark 80%). That misses. Scored again afterwards, with each polar cell's own permittivity: 7 changes are off by 62%, 72% and 63% of their mean size; the sign is right in 8, 6 and 7 of 10.", "SrTiO₃'s permittivity between ±1 MV/cm at room temperature, from a fit that is probably extrapolated, and which of two directions in rutile a field lowers more, in r²SCAN+rVV10, PBEsol and the LDA: 1 value is off by 39%, 54% and 17%, or with signs 39%, 54% and 17% (mark 30%); the sign is right in 1, 1 and 1 of 1 (mark 100%). That misses.", "Undoped oxides' soft modes at room temperature, in r²SCAN+rVV10, PBEsol and the LDA: 11 values are off by a mean 17%, 27% and 15%, or with signs −14%, −27% and −9% (mark 15%). That misses.", "Undoped oxides' lattice constants at room temperature, in r²SCAN+rVV10, PBEsol and the LDA: 12 values are off by a mean 0.2%, 0.3% and 1.2%, or with signs −0.2%, −0.3% and −1.2% (mark 0.5%). That passes.", "Undoped oxides' optical permittivity, which for the first method is PBEsol's on its structure, in r²SCAN+rVV10, PBEsol and the LDA: 7 values are off by a mean 15%, 16% and 15%, or with signs 15%, 16% and 15% (mark 10%). That misses.", "Undoped oxides' gaps, mostly optical ones, in HSE06, the dielectric-dependent hybrid, r²SCAN+rVV10, PBEsol and the LDA: 18 values are off by a mean 8%, 6%, 29%, 42% and 40%, or with signs −2.6%, 3.0%, −29%, −42% and −40% (mark 10%); 11 changes are off by 38%, 20%, 38%, 48% and 43% of their mean size (mark 50%); the sign is right in 10, 11, 10, 9 and 10 of 11 (mark 80%). That passes.", "A ferroelectric cell's permittivity is that of one frozen domain. So a dopant or strain that makes it more polar can lower it here, and yet raise it at room temperature, by bringing the Curie point nearer. No such permittivity has a check against measurements.", "A finer k-mesh moved a soft mode's force constant by up to 0.1 eV/Å² in rutile, anatase and SrTiO₃, which is about 3% of a permittivity of 100, and 30% of one of 1,000. Equivalent axes can differ by as much. Four cases were repeated whole on finer meshes, which moved their gaps by under 1%.", "In the first 63 repeats in Quantum ESPRESSO, with other potentials, PBEsol's 1/ε differed by a median 3%. Soft crystals differed more: KTaO₃'s permittivity was about 330 here and 2,500 there, and BaO's 109 and 75.", "A doped cell is one arrangement, and not an average over them. So the arrangement, and the cell's shape, can decide the sign of a change, and of a trend with the share.", "The learned potential slightly favours polar forms. Of the first 135 cells that were searched again from another seed, two ended lower, by 1 and 4 meV per formula unit. "], "static_permittivity_along_a_b_c": {"r²SCAN+rVV10": [20.3, 23.0, 12.4], "PBEsol": [21.6, 24.5, 13.1], "LDA": [19.2, 22.5, 12.5]}, "mean_static_permittivity": {"r²SCAN+rVV10": 18.6, "PBEsol": 19.7, "LDA": 18.1}, "optical_permittivity_along_a_b_c": {"PBEsol on the r²SCAN+rVV10 structure": [4.39, 4.57, 4.17], "PBEsol": [4.37, 4.56, 4.16], "LDA": [4.41, 4.6, 4.2]}, "along b (the most polarisable axis in PBEsol)": {"static_permittivity's_numerical_range": {"r²SCAN+rVV10": [22.8, 23.3], "PBEsol": [24.2, 24.8], "LDA": [22.3, 22.7]}, "permittivity_between_fields_of_±1_MV_per_cm": {"r²SCAN+rVV10": 23.0, "PBEsol": 24.5, "LDA": 22.5}, "polarisation_gained_in_each_field_uC_per_cm2": {"r²SCAN+rVV10": [1.95, 1.95], "PBEsol": [2.08, 2.08], "LDA": [1.9, 1.9]}, "energy_stored_in_each_field_J_per_cm3": {"r²SCAN+rVV10": [0.97, 0.97], "PBEsol": [1.04, 1.04], "LDA": [0.95, 0.95]}}, "soft_mode_along_a_b_c_per_cm": {"r²SCAN+rVV10": [77, 132, 347], "PBEsol": [74, 125, 323], "LDA": [75, 131, 347]}, "its_share_of_the_ions'_permittivity": {"r²SCAN+rVV10": [0.14, 0.25, 0.44], "PBEsol": [0.16, 0.29, 0.2], "LDA": [0.12, 0.26, 0.39]}, "the_cell's_lowest_and_highest_optical_vibration_per_cm": {"PBEsol": [62, 911]}, "gap_eV": {"r²SCAN+rVV10": 3.9, "PBEsol": 3.42, "LDA": 3.36, "HSE06": 4.92, "dielectric-dependent hybrid": 5.49}, "dielectric-dependent_hybrid's_share_of_exact_exchange": 0.229, "space_group": {"r²SCAN+rVV10": "P-1", "PBEsol": "P-1", "LDA": "P-1"}, "a_b_c_A": {"r²SCAN+rVV10": [3.88, 3.894, 9.952], "PBEsol": [3.884, 3.896, 10.041], "LDA": [3.855, 3.869, 9.936]}, "angles_deg": {"r²SCAN+rVV10": [90.2, 89.6, 90.0], "PBEsol": [90.2, 89.6, 90.0], "LDA": [90.2, 89.6, 90.0]}, "volume_per_formula_unit_A3": {"r²SCAN+rVV10": 37.59, "PBEsol": 37.99, "LDA": 37.05}, "what_explains_them_in_r²SCAN+rVV10": {"by_element": {"Ta": {"mean_bond_A": 1.969, "shortest_bond_A": 1.841, "coordination": 5.7, "largest_shift_A": 0.14, "mean_PBEsol_born_charge_along_a_b_c_e": [6.26, 6.88, 5.65]}, "Mg": {"mean_bond_A": 2.063, "shortest_bond_A": 1.974, "coordination": 5.8, "largest_shift_A": 0.07, "mean_PBEsol_born_charge_along_a_b_c_e": [2.46, 2.15, 2.43]}, "O": {"largest_shift_A": 0.13, "mean_PBEsol_born_charge_along_a_b_c_e": [-2.5, -2.65, -2.29]}}, "framework's_bonds": {"ideal": 72, "lost": 0, "new": 0}, "valence_edge": {"over_the_mean_potential_at_the_oxygen_cores_eV": 122.09, "elements'_shares": {"O": 0.95, "Ta": 0.05}}, "conduction_edge": {"over_the_mean_potential_at_the_oxygen_cores_eV": 125.99, "elements'_shares": {"Ta": 0.84, "O": 0.15}}}, "changes": {"from": "anatase TiO₂, stress-free", "1000 over the mean static permittivity": {"r²SCAN+rVV10": 32.8, "PBEsol": 31.4, "LDA": 32.9, "methods_agree_on_the_sign": "yes"}, "the permittivity between fields of ±1 MV/cm along the most polarisable axis": {"r²SCAN+rVV10": -34.3, "PBEsol": -38.1, "LDA": -30.6, "methods_agree_on_the_sign": "yes"}, "the gap, in eV": {"r²SCAN+rVV10": 1.35, "PBEsol": 1.28, "LDA": 1.25, "HSE06": 1.23, "dielectric-dependent hybrid": 1.99, "methods_agree_on_the_sign": "yes"}}, "r²SCAN+rVV10_structure": {"cell_A": [[7.761, -0.003, 0.029], [1.956, 5.831, 4.973], [1.961, -5.85, 4.994]], "fractional_positions": {"Ta": "0.9931 0.3459 0.6824; 0.9915 0.9950 0.9908; 0.9966 0.6616 0.3358; 0.3784 0.0884 0.4142; 0.5009 0.6624 0.3328; 0.3819 0.4041 0.0676; 0.3835 0.7550 0.7592; 0.8741 0.0876 0.4172", "Mg": "0.4971 0.3369 0.6682; 0.5053 0.9924 0.9946; 0.8779 0.4131 0.0818; 0.8697 0.7576 0.7554", "O": "0.1081 0.1168 0.4558; 0.1104 0.4642 0.1295; 0.3937 0.5513 0.8814; 0.2646 0.2858 0.6205; 0.4743 0.2167 0.8845; 0.6065 0.1212 0.4562; 0.3895 0.2187 0.2234; 0.3950 0.8769 0.5416; 0.2669 0.6332 0.2942; 0.2685 0.9496 0.9600; 0.4729 0.5537 0.5419; 0.5930 0.4626 0.1342; 0.1065 0.8004 0.7900; 0.4739 0.8780 0.2236; 0.9007 0.5333 0.8655; 0.7820 0.2874 0.6158; 0.9813 0.1987 0.8686; 0.9021 0.1963 0.2081; 0.9011 0.8720 0.5264; 0.7685 0.6288 0.2938; 0.7716 0.9591 0.9705; 0.9855 0.5313 0.5266; 0.6034 0.7909 0.7795; 0.9800 0.8731 0.2084"}}, "run_times": ["a search with the learned potential PET-MAD (36 atoms): 177 s on 16 vCPUs (AMD EPYC).", "a search with the learned potential PET-MAD (36 atoms): 202 s on 32 vCPUs (AMD EPYC).", "PBEsol relaxation in VASP, 7 runs (36 atoms): 335 to 530 s each on 32 vCPUs (AMD EPYC, Intel Xeon).", "PBEsol forces on displaced atoms in VASP, 12 runs (36 atoms): 592 to 1,579 s each on 32 vCPUs (AMD EPYC, Intel Xeon).", "r²SCAN+rVV10 relaxation in VASP (36 atoms): 993 s on 32 vCPUs (AMD EPYC).", "PBEsol permittivity and Born charges by perturbation theory in VASP, 2 runs (36 atoms): 1,259 to 1,416 s each on 32 vCPUs (AMD EPYC).", "r²SCAN+rVV10 forces on displaced atoms in VASP, 9 runs (36 atoms): 681 to 1,563 s each on 32 vCPUs (AMD EPYC, Intel Xeon).", "r²SCAN+rVV10 relaxation under constant forces in VASP (36 atoms): 1,041 s on 32 vCPUs (Intel Xeon).", "r²SCAN+rVV10 levels on a fine mesh in VASP (36 atoms): 360 s on 32 vCPUs (Intel Xeon).", "PBEsol relaxation under constant forces in VASP (36 atoms): 388 s on 32 vCPUs (AMD EPYC).", "PBEsol levels on a fine mesh in VASP, 2 runs (36 atoms): 474 to 494 s each on 32 vCPUs (AMD EPYC).", "LDA relaxation in VASP (36 atoms): 909 s on 32 vCPUs (AMD EPYC).", "LDA forces on displaced atoms in VASP, 5 runs (36 atoms): 228 to 1,141 s each on 32 vCPUs (AMD EPYC, Intel Xeon).", "LDA permittivity and Born charges by perturbation theory in VASP (36 atoms): 1,558 s on 32 vCPUs (Intel Xeon).", "LDA relaxation under constant forces in VASP (36 atoms): 312 s on 32 vCPUs (AMD EPYC).", "LDA levels on a fine mesh in VASP (36 atoms): 568 s on 32 vCPUs (AMD EPYC).", "HSE06 single point in VASP (36 atoms): 2,697 s on 32 vCPUs (AMD EPYC).", "dielectric-dependent hybrid single point in VASP (36 atoms): 631 s on 32 vCPUs (Intel Xeon)."]}